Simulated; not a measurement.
{"formula": "Sr2ZnWO6", "space_group": "P2_1/c", "property": "point defect", "of": {"defect": "Li on Sr's site"}, "method": {"name": "HSE06 supercell at one k-point, with the atoms held where r²SCAN left them after a search in PBEsol, and corrected for its size", "program": "VASP 6.6.1, with our DFT code for the band gap and the permittivities, and pydefect 0.10.1 for the correction"}, "notes": ["Charges from +1 to −1 were calculated, in a supercell of 80 atoms whose images lie 11.2 Å apart. There, at one mean-value k-point, away from Γ, VASP relaxed ten defect structures with PBEsol, and then, with r²SCAN, the best at each charge that the defect held. A relaxation stops, often at its first step in the second functional, once it is predicted to gain under 4 meV more in the first or 8 meV in the second, and that gain is counted. One that runs out of steps may have up to 50 meV left. The size correction (after Kumagai and Oba) uses a static permittivity of 25 to 32 by axis.", "This Li has no valence electron left to give once the defect's charge is −1, so at +1 the further holes are on the host's atoms. Only the nearest neighbours are listed, so longer bonds may be left out.", "In such a compound of W, HSE06's gap may be too wide as well as too narrow, and the levels' depths err with it.", "The remaining notes are on the crystal's structure and ground state.", "In a wide-gap oxide of Ti, V, Nb, Ta, Mo or W, the gap in r²SCAN is typically 0 to 15% below the measured edge of absorption, by our tests.", "With spin–orbit coupling a gap in r²SCAN is usually too narrow, so it needn't be nearer the real one than the gap without."], "caution": "Some of these results are doubtful; see the notes after them.", "structure": {"cell": {"a": 5.627, "b": 5.607, "c": 9.713, "beta": 125.35}, "sites": [["Sr", "4e", 0.2524, 0.017, 0.7495], ["Zn", "2a", 0, 0, 0], ["W", "2d", 0.5, 0, 0.5], ["O", "4e", 0.2077, 0.0063, 0.2609], ["O", "4e", 0.2666, 0.7173, 0.0273], ["O", "4e", 0.3125, 0.2373, 0.0279]], "relaxed_in": "r²SCAN", "starting_structure": "a measured one from the Crystallography Open Database"}, "values": {"host_band_gap_eV": 4.58, "stable_charges": [1, -1], "transition_levels": [{"charges": "+1/-1", "above_valence_band_eV": 0.98, "below_conduction_band_eV": 3.6}]}, "ground_state": {"method": "r²SCAN", "program": "our DFT code", "energy_above_hull_meV_per_atom": 0, "magnetic_order": "none"}, "notes_on_the_results": {"notes": ["The perfect crystal gains by a distortion that a defect or a carrier set off in another calculation, so it is probably unstable at 0 K, and these numbers are for the undistorted form.", "VASP then ran HSE06 on three of the defect's structures and on the perfect cell, with the atoms held. Those are the states that were stable in r²SCAN or might become so, and the hybrid hasn't tested any other charge. The valence-band top is the perfect cell's highest level, moved by r²SCAN's step from its k-point to the true top, and the gap of 4.6 eV is HSE06's by our DFT code. These values leave out spin–orbit coupling, which narrows the ground state's gap by 0.10 eV.", "As the Fermi level rises through the gap, the defect's charge goes from +1 to −1. (+1/−1) lies 0.98 eV above the valence-band top and 3.60 eV below the conduction-band bottom. It takes more than one electron at once (negative U), and there the charge 0 lies 0.37 eV higher.", "Counting from the valence-band top, the study from r²SCAN's energies, in the same gap, has (+1/−1) at 0.93 eV.", "At a charge of −1, it has 4 O at 2.07 to 2.30 Å, where Sr had 9 O at 2.54 to 2.95 Å (of which 5 O are now 3.28 to 3.65 Å away), and lies 0.9 Å off the site. At a charge of +1, it has 5 O at 2.02 to 2.97 Å, where Sr had 9 O at 2.54 to 2.95 Å (of which 4 O are now 3.07 to 3.38 Å away), and lies 0.6 Å off the site, and one O atom has moved 1.4 Å off its site, and two O have formed a bond of 1.51 Å."], "on_the_method": {"known_error": "Only two deep acceptors' levels were checked, which were 0.06 and 0.13 eV deeper than measured."}}, "run_times": {"this_property": ["Our DFT code, r²SCAN single point (20 atoms, 36 k-points): 8 s on 4 vCPUs (AMD EPYC 9R45).", "Our DFT code, HSE06 single point with band energies (20 atoms, 24 k-points, bands at 6 k-points): 1.9 min on 16 vCPUs (AMD EPYC).", "Our DFT code, r²SCAN single point with band energies (20 atoms, 80 k-points, bands at 4 k-points): 14 s on 4 vCPUs (AMD EPYC).", "Our DFT code, r²SCAN DFPT Γ-point phonons, permittivity and Born charges with their ground state (20 atoms, 36 k-points, further k-points of its own for the field's response): 29 s on 16 vCPUs (AMD EPYC).", "pydefect, finite-size charge corrections, 21 runs: 2 to 3 s each on 4 vCPUs, summing to 44 s.", "Its runs, timed or not, include those on the perfect crystal, and the semilocal search for the defect's structures."]}}